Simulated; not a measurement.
{"material": "amorphous Ge₂₈Ga₁₉Se₅₃", "nominal_atomic_percent": {"Ga": 19.0, "Ge": 28.0, "Se": 53.0}, "how_its_cells_were_made": "A learned potential (a NEP) cooled 6 melts of about 100 atoms (starting temperature 1200 K) at 0.7 K/ps, under 0.3 GPa, and another, PET-MAD, annealed them. VASP, in r²SCAN+rVV10 without spin, then relaxed each glass's atoms and volume at 0 K. The melts were cooled under a load, which was chosen to bring six trial glasses near their measured densities. So fast a quench leaves more disorder than a real glass has, and the composition may really crystallise or unmix.", "cells": 6, "density": {"method": "The volume that VASP's r²SCAN+rVV10 gave after the learned potential's quench.", "known_error": "It was about 4% under the measured density in 32 chalcogenide glasses and films.", "g_per_cm3": 4.78}, "thermal_conductivity": {"method": "Calculated by the harmonic theory of Allen and Feldman, in r²SCAN+rVV10 without spin, by our plane-wave PAW DFT code. That relaxed each cell's atoms again at its volume, to 0.003 eV/Å, and found its force constants by perturbation theory, at 420 eV and Γ. They were interpolated to 4×4×4 wavevectors, with the long-ranged forces of the Born charges. Those forces are left out in cell 3, where the filled and empty levels at that k-point, which may be a defect's, lie within 0.5 eV, and the levels there are smeared by 0.05 eV. A mode's diffusivity sums its couplings to the others by the heat flux, and we gave that sum's delta function a Gaussian's standard deviation of 0.43 to 0.47 meV, which is four spacings of the lower half of the modes. The modes have Bose–Einstein statistics, and the structure is frozen at every temperature. Anharmonicity, the long free paths of sound waves, any electrons' heat and a film's interfaces are left out.", "known_error": "It usually reads low, and it failed its check on changes. For about 35 chalcogenide glasses and films at room temperature, it gave a median of about 0.75 of the measured value, and 0.6 to 1.15 for eight in ten. Most bulk selenides read about 0.7, as did Ge₂Sb₂Te₅, the best-measured film, while one laboratory's films and two Te-rich glasses mostly read high. It followed the changes among bulk Ge–Ga–Se glasses, but among like tellurides it did worse than assuming none. Other temperatures are unchecked, and many such glasses soften or crystallise below 600 K.", "numerical_tests": "In tests on about ten chalcogenide cells, another k-point moved the value at 300 K by up to 4%, and the recommended 500 eV by about 1% at most. Leaving out the Born charges' forces lowered it by 2 to 6%. VASP's force constants, with our own sum, gave 7% more in one cell. Twice the atoms moved GeSe₂'s by −1 ± 3%.", "at_300_k_w_per_m_k": 0.222, "its_standard_error_over_the_cells": 0.004, "by_cell_at_300_k_w_per_m_k": {"1": 0.22, "2": 0.224, "3": 0.211, "4": 0.236, "5": 0.21, "6": 0.228}, "thermal_diffusivity_at_300_k_mm2_per_s": 0.148, "by_temperature_w_per_m_k": {"100 K": 0.191, "150 K": 0.208, "200 K": 0.216, "250 K": 0.219, "300 K": 0.222, "400 K": 0.224, "500 K": 0.225, "600 K": 0.225}}, "minimum_thermal_conductivity": {"method": "Cahill and Pohl's formula, for comparison, with the speeds of sound from Voigt's averages of VASP's r²SCAN+rVV10 elastic constants. For those a learned potential proposed how the ions follow a strain.", "known_error": "It reads high. For about 35 chalcogenides, the value at 300 K was a median 1.3 times the measured one, and 1.1 to 2.1 for eight in ten. Such cells' Young's moduli average about 14% under the measured ones, so the speeds are probably a little low.", "longitudinal_and_transverse_speeds_km_per_s": [2.94, 1.63], "at_300_k_w_per_m_k": 0.38, "at_high_temperature_w_per_m_k": 0.39}, "thermodynamics": {"method": "Our harmonic sums over the same r²SCAN+rVV10 modes of our DFT code, at constant volume.", "known_error": "They weren't checked against measurements. They leave out anharmonicity, expansion, the glass transition and the configurational entropy.", "heat_capacity_j_per_g_k": {"100 K": 0.228, "150 K": 0.274, "200 K": 0.296, "250 K": 0.308, "300 K": 0.314, "400 K": 0.321, "500 K": 0.325, "600 K": 0.326}, "vibrational_entropy_at_300_k_j_per_k_and_mole_of_atoms": 39.0, "zero_point_energy_mev_per_atom": 27.2}, "vibrations": {"method": "Our sums over the same harmonic r²SCAN+rVV10 modes and Allen–Feldman diffusivities of our DFT code, with the cells pooled. A participation ratio is 1 where all atoms share a mode's energy equally.", "known_error": "They weren't checked against measurements. In four cells of various glasses, VASP's wavenumbers agreed within about 5 cm⁻¹ (root mean square). So small a cell describes the lowest band poorly, and overstates a localised mode's participation ratio.", "columns": ["per cent of the modes", "their mean diffusivity in mm²/s", "per cent of the conductivity at 300 K", "their mean participation ratio at Γ", "per cent of the infrared intensity at Γ, by the Born charges of cells 1, 2, 4, 5 and 6"], "by_wavenumber_per_cm": {"0 to 20": [0.9, 0.914, 5.6, 0.24, 0.2], "20 to 40": [5.2, 0.409, 15.3, 0.46, 1.0], "40 to 60": [9.1, 0.28, 18.1, 0.48, 1.9], "60 to 80": [11.5, 0.225, 18.3, 0.52, 3.1], "80 to 100": [11.0, 0.186, 14.4, 0.51, 4.0], "100 to 120": [8.2, 0.139, 7.9, 0.46, 3.7], "120 to 140": [4.8, 0.082, 2.7, 0.29, 5.2], "140 to 160": [4.9, 0.061, 2.0, 0.22, 8.4], "160 to 180": [6.6, 0.067, 2.9, 0.26, 9.6], "180 to 200": [8.1, 0.062, 3.3, 0.28, 12.3], "200 to 220": [7.2, 0.061, 2.8, 0.27, 16.2], "220 to 240": [7.1, 0.063, 2.9, 0.26, 12.7], "240 to 260": [7.0, 0.05, 2.2, 0.23, 9.7], "260 to 280": [4.8, 0.04, 1.2, 0.16, 7.4], "280 to 300": [2.8, 0.016, 0.3, 0.07, 3.8], "300 to 320": [0.9, 0.006, 0.0, 0.04, 0.9]}}, "dielectric_response": {"method": "Perturbation theory in r²SCAN+rVV10 by our DFT code, on one shifted k-point, with the ions' part from the harmonic modes at Γ. One soft mode can dominate that part in a cell, so these are medians over cells 1, 2, 4, 5 and 6.", "known_error": "These weren't checked against measurements, and defect levels in a quenched cell's gap can inflate them. In 99 chalcogenide cells the electronic constant was a median 6% above that of a method in VASP, and the static one 9%. In cells 1, 4, 5 and 6, the program warned that the k-points may be too few for this response.", "electronic_dielectric_constant": 9.38, "static_dielectric_constant": 18.4, "mean_born_charges_e": {"Ga": 2.52, "Ge": 1.93, "Se": -1.94}}, "run_times": ["r²SCAN+rVV10 relaxation, perturbation theory with a field and Allen–Feldman sums in our DFT code, 5 runs (96 to 104 atoms): 2,639 to 3,963 s each on 16 vCPUs (AMD EPYC).", "r²SCAN+rVV10 relaxation, perturbation theory and Allen–Feldman sums in our DFT code (96 atoms): 2,890 s on 16 vCPUs (AMD EPYC)."]}